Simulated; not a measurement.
{"formula": "Y2MnNi3P4", "space_group": "P-4m2", "property": "magnetic ground state among collinear orders", "method": {"name": "r²SCAN", "program": "dft", "known_error": "On metals of V to Ni other than oxides and halides in our tests, it told rightly whether a magnet has a net moment or is an antiferromagnet in 82 of 96, made strong magnets' net moments 14% too large on average, and gave moments to 13 of 22 that have no magnetic order. Its competing phases and elements may have used any of our builds. Put on one zero, their energies agreed within 0.13 meV per atom in nine of ten, but about one magnetic run in fifty ended in another state."}, "notes": ["The moments are spins alone, and a site's is that within a sphere whose radius is about 0.4 of its atom's shortest bond.", "Plain r²SCAN's moments in the antiferromagnetic metals that we tested were about right where the measured ones are large, but 1 to 2 μB too high where those are about 2 μB or less. Plain r²SCAN also gives moments, small or large, to many metals that have no magnetic order."], "caution": "Some of these results are doubtful; see the notes after them.", "values": {"magnetic_order": "antiferromagnetic", "kind_of_order_is_decided_in_this_method": true, "net_moment_μB_per_formula_unit": 0.0, "site_moments_μB": {"Mn": [3.19, -3.19]}, "list_of_orders": [{"order": "spins opposed in all of the Mn–Mn pairs at 4.00 Å and half at 9.22 Å", "energy_meV_per_magnetic_atom": -97}, {"order": "spins opposed in all of the Mn–Mn pairs at 4.00 Å and none at 9.22 Å", "energy_meV_per_magnetic_atom": -96}, {"order": "the ground state's order (spins opposed in all of the Mn–Mn pairs at 4.00 Å and all at 9.22 Å)", "energy_meV_per_magnetic_atom": -93}, {"order": "spins opposed in half of the Mn–Mn pairs at 4.00 Å and all at 9.22 Å", "energy_meV_per_magnetic_atom": -33}, {"order": "parallel spins", "energy_meV_per_magnetic_atom": 0}]}, "structure": {"cell": {"a": 3.985, "c": 9.243}, "sites": [["Y", "2g", 0, 0.5, 0.2617], ["Mn", "1a", 0, 0, 0], ["Ni", "1b", 0.5, 0.5, 0], ["Ni", "2g", 0, 0.5, 0.6125], ["P", "1c", 0.5, 0.5, 0.5], ["P", "1d", 0, 0, 0.5], ["P", "2g", 0, 0.5, 0.8608]], "relaxed_in": "r²SCAN", "starting_structure": "a calculated one from the Alexandria database"}, "ground_state": {"method": "r²SCAN", "program": "dft", "energy_above_hull_meV_per_atom": 87}, "notes_on_the_results": {"notes": ["By their coarse meshes of k-points, the list's energies can be several meV off.", "Spins are opposed in all of the Mn–Mn pairs at 3.98 Å and in none at 5.64 Å. The spins form alternating (111) layers, 2.7 Å apart.", "This is the lowest state found from seven collinear starts. The list's distances and energies, per Mn, are from rougher runs with fewer k-points, on the structure relaxed from parallel spins. With the two compared states relaxed and with the full k-points, this state lies 102 meV per Mn below parallel spins. The order that is lowest in the list ends 2.8 meV per Mn above this one. The list leaves out further states, from −28 up."]}}